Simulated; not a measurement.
{"formula": "Ta2CrAl3", "space_group": "R-3m", "property": "orbital make-up of the electronic states", "method": {"name": "r²SCAN, with Löwdin's projections of the states", "program": "our DFT code", "known_error": "In our tests on 61 crystals, our DFT code and VASP agreed within 0.05 eV on a centre and 1 point on a share nine times in ten, but another choice of orbitals often changes a share by 10 to 60% of itself, and typically moves a centre by 0.1 eV, or by 0.3 for an early metal's d and 0.7 for a metal's p."}, "notes": ["Our DFT code projects the states on free atoms' orbitals, made orthogonal by Löwdin's method, and our own script averages over energy, so counts and shares are approximate.", "A shell's centre is the mean energy of the middle 80% of its filled states, over all its element's atoms, and its marks are the means around their 10% and 90% points. Its count includes its share of the bonds, so a formally empty shell has one too.", "Energies are from the Fermi level, and states are counted down to −17 eV. A shell may have gaps between its marks, so its centre is a mean and needn't be a level. Weight in a distant band can pull a mark far out, and the centre too.", "Densities of states are of both spins, and are converged to about 5%, except beside narrow peaks and in dips. Those at the Fermi level are averaged over about 0.1 eV, so beside a steep edge they take in its tail.", "The rest of the states lies in shells that aren't named, such as most elements' outer s, or in no orbital, as between the atoms. Most metals' empty p shells aren't projected on, so their neighbours' counts and shares take in part of that weight.", "These states are calculated without spin–orbit coupling, which would split Ta 5d.", "The remaining notes are on the crystal's structure and ground state.", "r²SCAN puts the magnetic metals Cr, Fe and Co too low in energy beside many of their compounds, so one that has been made can seem unstable, most of all where that element is among its competing phases.", "r²SCAN can give a metal moments that are too large, or that the real one lacks, and can choose the wrong order."], "structure": {"cell": {"a": 5.113, "c": 12.274}, "sites": [["Ta", "6c", 0, 0, 0.3757], ["Cr", "3a", 0, 0, 0], ["Al", "9d", 0.5, 0, 0.5]], "relaxed_in": "r²SCAN", "starting_structure": "a calculated one from the Alexandria database"}, "values": {"filled_shells": {"Ta 5d": {"electrons_per_atom": 4.0, "centre_eV": -1.98, "lower_mark_eV": -4.8, "upper_mark_eV": -0.5}, "Cr 3d": {"electrons_per_atom": 5.2, "centre_eV": -2.04, "lower_mark_eV": -4.1, "upper_mark_eV": -0.5}, "Al 3p": {"electrons_per_atom": 2.4, "centre_eV": -3.8, "lower_mark_eV": -7.7, "upper_mark_eV": -1.2}}, "states_at_the_fermi_level_per_eV_per_atom": 0.5, "mean_states_per_eV_per_atom_in_ranges_from_the_fermi_level": {"−1.5 to 0 eV": 0.72, "−0.3 to 0 eV": 0.44, "0 to 0.3 eV": 0.56, "0 to 1.5 eV": 0.54}, "shares_at_the_fermi_level_percent": {"Ta 5d": 47, "Cr 3d": 34, "Al 3p": 11, "the rest": 8}, "states_at_the_fermi_level_per_eV_per_atom_of_its_element": {"Ta 5d": 0.7, "Cr 3d": 1.01, "Al 3p": 0.11}}, "ground_state": {"method": "r²SCAN", "program": "our DFT code", "energy_above_hull_meV_per_atom": 28, "magnetic_order": "antiferromagnetic"}, "notes_on_the_results": {"notes": ["Within 1.5 eV of the Fermi level the density of states, per eV and atom and averaged over about 0.1 eV, is highest (0.98) at −1.25 eV. Within 1.5 eV of the Fermi level it is lowest (0.33) at +0.95 eV."]}, "run_times": {"this_property": ["Our DFT code, r²SCAN single point with density of states (12 atoms, 245 k-points, 1,521-point k-mesh for the density of states, spin-polarised): 35 s on 16 vCPUs (AMD EPYC)."]}}